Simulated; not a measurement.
{"film": "amorphous In–Ga–Zn oxide (In:Ga:Zn = 4:2:3)", "defect": "an oxygen vacancy", "method": "Plane-wave PAW DFT in VASP 6.6.1, with the potentials In_d, Ga_d_GW, Zn, O and H, at 450 eV, in a periodic amorphous cell of about 72 metal atoms, made self-consistent at the one k-point (¼, ¼, ¼). Each run begins with a rough one in PBEsol, which in a charged cell gives a BRMIX warning, as it starts from neutral atoms. Every run is a single point at a structure that r²SCAN relaxed in our DFT code, in a cell that a learned potential had quenched. A defect's structure is a minimum from a search about one site. It needn't be the lowest there, nor its charge the stable one. The cell has one defect for about 100 O, and a uniform background cancels any charge. Its O are matched to the perfect film's by the least movement, which also names any vacant site, and a distance from the defect is from the nearest of that site and its H. The O K edge is the absorption of X-rays by one O's 1s electron, in the dipole approximation, as the mean of three polarisations. The cell is made self-consistent, without spin, with a whole 1s electron or half of one taken from that O and from the cell, in the meta-GGA r²SCAN or LAK. With that density held, the empty levels are found at four special k-points. A line's energy is its level, plus the cost in total energy of the whole hole in the same functional, plus one constant for each method, which puts crystalline ZnO's highest peak at 537.6 eV, the median of seven published spectra, which span 1.1 eV. Lines are Gaussians, 1 eV wide at half height, and there are no vibrations or excitations of a second electron. Everything is for 528 to 548 eV. The edge is where the cross-section first reaches 0.25 Mb, the mean energy is weighted by it, and a peak is a maximum that stands out by 3% of the highest. An initial-state shift is the depth of r²SCAN's 1s level with no hole, less the mean in the perfect cell. For that, the levels of the half of the atoms that lie furthest from the defect are aligned with the perfect cell's. The O is the hydroxyl's, or at a vacancy the one within 4 Å whose level the vacancy changes most, up or down. It's compared with the O at the same site of the perfect film. A film's spectrum would be the mean over all its O. In, Ga and Zn count as bonded to O within 2.65, 2.35 and 2.5 Å, and to H within 2.45, 2.2 and 2.25, and H to O within 1.3.", "film's_making": "The film is modelled by 6 cubic, periodic and stoichiometric cells of 168 atoms, with no surface and no hydrogen of their own. A learned potential cooled each from a melt, at 10 K/ps from 1,900 to 700 K, at no pressure. 2 more of this film's cells were dropped for beginning to crystallise. r²SCAN relaxed the cells to zero pressure, though a cube keeps a shear stress of about 1 GPa, and aged them: it put a vacancy (neutral, and +2) or a proton at each O, or a hydride beside each metal atom, relaxed, undid that and relaxed again, and kept any form that was over 0.04 eV lower with no O–O or metal–metal bond. A wider search can still find lower ones. A sputtered or ALD film isn't made so, and its structure may differ.", "known_errors": "At three sites in r²SCAN with a whole hole, a 3×3×3 mesh in place of the four k-points changed the cross-section by 1% on average, and moved the edge and peaks by at most 0.1 eV, though a faint peak can come or go. No larger cell was tried, and no second code has repeated a spectrum.", "lab_check": "Six measured peaks of crystalline β-Ga₂O₃, In₂O₃ and Mg(OH)₂ were compared with our nearest ones. On the scale that we had fixed beforehand, from the highest peaks of ZnO and MgO, r²SCAN's with a whole hole were 1.0 eV off on average, or 30% of the peaks' spacing, which misses our bar of 15%. That matched different peaks of MgO, so after seeing the spectra we set the scale here on ZnO alone. On it the miss is 0.5 eV (15%) with a whole hole in either functional, which is no fresh test. Half a hole does as well on the oxides, but gives no separate first peak in the hydroxide. The heights weren't checked, and we found no measured spectrum of a film like these or of a defect.", "series": "O K edges: oxygen vacancies in amorphous In–Ga–Zn oxide (In:Ga:Zn = 4:2:3)", "cell": {"name": "cell 2, site 73", "atoms_with_no_defect": "In32 Ga16 Zn24 O96", "side_Å": 12.93, "film's_density_g/cm³": 6.04}, "charge": "0", "metals_about_the_vacant_site_in_the_perfect_film": "In2Zn2", "atoms_within_4_Å_of_the_defect_or_described_below,_by_their_numbers_in_this_cell,_xyz_in_Å": "the vacant site: 0.00 0.00 0.00; In 6: 1.59 -0.64 -0.04; In 21: 0.22 1.05 -1.87; Zn 64: -1.79 -1.31 -0.09; Zn 65: 0.02 -0.07 2.62; O 92: -1.57 -0.94 1.88; O 144: 1.72 -0.68 2.08; O 83: -2.79 0.39 -0.36; O 72: -0.87 -2.06 -1.99; O 85: 1.61 2.54 -0.53; O 111: 1.80 -2.77 -0.42; O 105: -1.44 2.50 -1.66; In 5: -2.43 2.33 0.20; O 165: 1.86 -0.04 -2.90; O 89: 3.53 -0.08 -0.56; O 87: -0.67 -3.56 0.23; O 84: -1.04 0.52 -3.46; Ga 36: 0.42 -3.32 -1.52; O 166: -1.31 3.43 1.43", "about_this_form": ["In r²SCAN this form's highest filled level lies 0.3 to 0.7 eV under the conduction edge. "], "O": "atom 165", "is": "the most changed O within 4 Å", "neighbours_(and_how_many_O_each_metal_has)": "Ga at 1.81 Å (4 O), Zn at 1.92 Å (4 O), In at 2.23 Å (5 O)", "from_the_defect_Å": 3.45, "in_the_perfect_film": "Ga at 1.84 Å (4 O), Zn at 1.99 Å (4 O), In at 2.22 Å (6 O), In at 2.61 Å (5 O)", "moved_from_there_Å": 0.48, "initial-state_shift_in_r²SCAN_eV": -0.24, "of_which_the_change_from_the_perfect_film_eV": -0.66, "absorption_in_the_perfect_film": {"cross-section_in_Mb_at_every_0.5_eV_from_528_eV": {"r²SCAN, whole hole": "0.00 0.00 0.00 0.00 0.00 0.00 0.02 0.06 0.17 0.40 0.72 0.95 1.15 1.13 0.91 0.93 1.09 1.12 0.99 0.77 0.61 0.51 0.47 0.47 0.47 0.41 0.35 0.31 0.29 0.28 0.29 0.28 0.30 0.32 0.31 0.29 0.29 0.32 0.35 0.35 0.37", "r²SCAN, half a hole": "0.00 0.00 0.00 0.00 0.00 0.01 0.04 0.10 0.21 0.34 0.50 0.79 1.12 1.15 0.97 1.00 1.21 1.38 1.31 1.12 0.90 0.73 0.67 0.67 0.62 0.54 0.47 0.40 0.36 0.35 0.34 0.36 0.37 0.35 0.33 0.33 0.35 0.38 0.38 0.38 0.42", "LAK, whole hole": "0.00 0.00 0.00 0.00 0.00 0.00 0.02 0.07 0.19 0.43 0.73 0.91 1.11 1.13 0.93 0.97 1.12 1.08 0.89 0.69 0.57 0.49 0.45 0.45 0.44 0.40 0.34 0.30 0.28 0.27 0.28 0.28 0.29 0.31 0.30 0.29 0.30 0.32 0.34 0.35 0.36"}, "peaks_in_eV_(and_Mb)": {"r²SCAN, whole hole": "534.2 (1.19), 536.3 (1.13)", "r²SCAN, half a hole": "534.2 (1.19), 536.6 (1.39)", "LAK, whole hole": "534.3 (1.16), 536.1 (1.13)"}, "edge_eV": {"r²SCAN, whole hole": 532.21, "r²SCAN, half a hole": 532.16, "LAK, whole hole": 532.16}, "mean_energy_eV": {"r²SCAN, whole hole": 538.12, "r²SCAN, half a hole": 538.39, "LAK, whole hole": 538.08}}, "absorption_with_the_defect": {"cross-section_in_Mb_at_every_0.5_eV_from_528_eV": {"r²SCAN, whole hole": "0.00 0.00 0.00 0.00 0.01 0.03 0.07 0.18 0.35 0.45 0.54 0.67 0.78 0.88 0.99 1.15 1.23 1.10 0.88 0.68 0.49 0.42 0.44 0.43 0.40 0.40 0.39 0.36 0.38 0.42 0.42 0.41 0.39 0.38 0.39 0.40 0.41 0.40 0.39 0.38 0.36", "r²SCAN, half a hole": "0.00 0.00 0.00 0.01 0.04 0.07 0.14 0.25 0.31 0.34 0.45 0.58 0.73 0.86 0.99 1.22 1.38 1.32 1.19 0.96 0.73 0.65 0.61 0.54 0.52 0.50 0.46 0.46 0.48 0.50 0.51 0.47 0.45 0.45 0.47 0.49 0.49 0.46 0.43 0.41 0.37", "LAK, whole hole": "0.00 0.00 0.00 0.00 0.01 0.04 0.08 0.19 0.36 0.46 0.54 0.65 0.76 0.87 1.01 1.18 1.22 1.03 0.81 0.63 0.47 0.41 0.42 0.42 0.39 0.39 0.38 0.35 0.36 0.39 0.40 0.39 0.37 0.36 0.38 0.40 0.40 0.39 0.38 0.36 0.35"}, "peaks_in_eV_(and_Mb)": {"r²SCAN, whole hole": "535.9 (1.23), 542.9 (0.42)", "r²SCAN, half a hole": "536.1 (1.38), 542.8 (0.51), 545.7 (0.49)", "LAK, whole hole": "535.8 (1.23), 543.0 (0.40), 545.9 (0.41)"}, "edge_eV": {"r²SCAN, whole hole": 531.72, "r²SCAN, half a hole": 531.48, "LAK, whole hole": 531.66}, "mean_energy_eV": {"r²SCAN, whole hole": 538.54, "r²SCAN, half a hole": 538.76, "LAK, whole hole": 538.48}}, "change_from_the_perfect_film_eV": {"edge": {"r²SCAN, whole hole": -0.49, "r²SCAN, half a hole": -0.68, "LAK, whole hole": -0.5}, "mean energy": {"r²SCAN, whole hole": 0.42, "r²SCAN, half a hole": 0.37, "LAK, whole hole": 0.4}}, "run_times": ["r²SCAN ground state, with core levels and field gradients, in VASP, 2 runs (167 to 168 atoms): 508 to 697 s each on 16 vCPUs (AMD EPYC, Intel Xeon).", "r²SCAN single point with a core hole, and its absorption at that density, in VASP, 2 runs (167 to 168 atoms): 2,108 to 2,122 s each on 16 vCPUs (AMD EPYC, Intel Xeon).", "r²SCAN single point with half a core hole, and its absorption at that density, in VASP, 2 runs (167 to 168 atoms): 1,244 to 1,859 s each on 16 vCPUs (AMD EPYC, Intel Xeon).", "LAK single point with a core hole, and its absorption at that density, in VASP, 2 runs (167 to 168 atoms): 2,922 to 3,527 s each on 16 vCPUs (AMD EPYC).", "LAK ground state, with core levels and field gradients, in VASP, 2 runs (167 to 168 atoms): 656 to 1,055 s each on 16 vCPUs (Intel Xeon)."]}